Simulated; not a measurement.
{"formula": "ThPb", "space_group": "I4_1/amd", "property": "phonon-limited electrical resistivity", "method": {"name": "An attempt at harmonic phonons and their coupling to the electrons by linear response in PBEsol, with spin–orbit coupling", "program": "dft", "known_error": "In our tests on 16 heavy metals it gave 0.6 to 1.3 times the measured resistivities, and typically 0.85 times."}, "notes": ["The second relaxation has no spin–orbit coupling.", "It's in PBEsol since we don't run r²SCAN's linear response with spin–orbit coupling.", "The remaining notes are on the crystal's structure and ground state.", "A real form can lie above another if it is made at high pressure or temperature. DFT can also misrank two forms, as r²SCAN puts rutile above anatase, and hcp Co above bcc."], "values": {"resistivity_300K_microohm_cm": null}, "structure": {"origin_choice": 2, "cell": {"a": 4.682, "c": 11.233}, "sites": [["Th", "4a", 0, 0.75, 0.125], ["Pb", "4b", 0, 0.25, 0.375]], "relaxed_in": "r²SCAN", "starting_structure": "a calculated one from the Materials Project"}, "ground_state": {"method": "r²SCAN", "program": "dft", "energy_above_hull_meV_per_atom": 131, "magnetic_order": "none"}, "notes_on_the_results": {"notes": ["No value is given. Its phonons are real at the calculated wavevectors but come out imaginary between them, as they do in a crystal that is nearly unstable, or on a mesh that is too coarse. One such is 1.1i meV, which may be a real instability or the interpolation's fault. There were 3 runs, in which the phonons' mesh, the k-points and the Fermi surface's mesh stood for supercells of the following widths. At 13, 39 and 105 Å, some phonons came out imaginary between the calculated wavevectors. At 17, 34 and 136 Å, the same happened. At 23, 46 and 139 Å, the same happened. No larger mesh was tried, by our limits on a calculation's memory and time. For the linear response, the crystal was first relaxed again in PBEsol, where its volume is 4.6% smaller and its cell's proportions change by 3%.", "The remaining notes are on the crystal's structure and ground state.", "The crystal lies 131 meV per atom above another structure of this formula, one built by analogy with a form of ThGe, in space group Fm-3m."]}, "run_times": {"this_property": ["PBEsol single point (4 atoms, 75 k-points): 4 s on 4 vCPUs (Intel Xeon).", "PBEsol relaxation (4 atoms, 400 k-points, 5 steps): 10 s on 4 vCPUs (Intel Xeon).", "PBEsol relaxation (4 atoms, 1,944 k-points, 5 steps): 12 s on 16 vCPUs (Intel Xeon).", "PBEsol+SOC DFPT electron–phonon coupling with its ground state, Boltzmann resistivity and Eliashberg equations, completed despite an imaginary phonon, 3 runs (4 atoms): from 53 min (256 k-points, 32-point q-mesh, 16,384-point fine k- and q-mesh) to 12 h (600 k-points, 75-point q-mesh, 16,200-point fine k- and q-mesh) on 60 vCPUs (Intel Xeon), summing to 15 h.", "Together these used 895 vCPU-hours."]}}